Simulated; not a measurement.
{"formula": "(NO)(SO3Cl)", "space_group": "P2_1/c", "property": "electric field gradients and quadrupole couplings", "method": {"name": "r²SCAN+rVV10", "program": "dft", "known_error": "In our tests on 74 crystals, 83 quadrupole couplings of various elements lay typically 10% from the measured ones, and within 25% four times in five, though small ones can be far off."}, "notes": ["The gradients are for atoms at rest. Vzz is the tensor's principal value of largest size. A coupling is the size of eQVzz/h, for the isotope's tabulated quadrupole moment Q (Stone, IAEA, INDC(NDS)-0833, 2021). A site's number counts its element's sites in the structure's order.", "The remaining notes are on the crystal's structure and ground state.", "In a crystal of molecules, the gap in r²SCAN+rVV10 was typically 35 to 45% narrower than by G₀W₀ in our tests."], "caution": "The crystal's structure or ground state is in some doubt; see the notes after the results.", "structure": {"cell": {"a": 9.487, "b": 6.752, "c": 7.32, "beta": 115.28}, "sites": [["N", "4e", 0.2391, 0.0843, 0.2944], ["S", "4e", 0.2171, 0.5542, 0.2183], ["Cl", "4e", 0.4054, 0.7531, 0.3579], ["O", "4e", 0.0949, 0.682, 0.0843], ["O", "4e", 0.1176, 0.0506, 0.2014], ["O", "4e", 0.196, 0.0325, 0.8846], ["O", "4e", 0.2793, 0.0864, 0.6199]], "relaxed_in": "r²SCAN+rVV10", "starting_structure": "a calculated one from the Materials Project"}, "values": {"sites": {"N": {"Vzz_1e21_V_per_m2": -12.5, "asymmetry": 0.07, "isotope": "14N", "quadrupole_coupling_size_MHz": 6.2, "highest_NQR_line_MHz": 4.75}, "S": {"Vzz_1e21_V_per_m2": 6.78, "asymmetry": 0.24, "isotope": "33S", "quadrupole_coupling_size_MHz": 11.4, "highest_NQR_line_MHz": 5.75}, "Cl": {"Vzz_1e21_V_per_m2": 27.5, "asymmetry": 0.4, "Vzz_axis": "towards a neighbouring S", "isotope": "35Cl", "quadrupole_coupling_size_MHz": 54.4, "highest_NQR_line_MHz": 27.9}, "O1": {"Vzz_1e21_V_per_m2": 12.2, "asymmetry": 0.29, "isotope": "17O", "quadrupole_coupling_size_MHz": 7.52, "highest_NQR_line_MHz": 2.22}, "O2": {"Vzz_1e21_V_per_m2": -4.52, "asymmetry": 0.21, "isotope": "17O", "quadrupole_coupling_size_MHz": 2.8, "highest_NQR_line_MHz": 0.832}, "O3": {"Vzz_1e21_V_per_m2": 12.0, "asymmetry": 0.28, "isotope": "17O", "quadrupole_coupling_size_MHz": 7.44, "highest_NQR_line_MHz": 2.2}, "O4": {"Vzz_1e21_V_per_m2": 12.1, "asymmetry": 0.02, "isotope": "17O", "quadrupole_coupling_size_MHz": 7.51, "highest_NQR_line_MHz": 2.25}}}, "ground_state": {"method": "r²SCAN+rVV10", "program": "dft", "energy_above_hull_meV_per_atom": 33, "magnetic_order": "none"}, "notes_on_the_results": {"notes": ["By Löwdin's projections, Cl's p orbital along the axis of Vzz holds 1.44 electrons, and the two across it 1.90 each on average. These counts move charge from anions to cations, so they compare only between sites with like neighbours, and to about 0.03 electron. In our tests such counts followed large changes of a gradient, but not always those of about 10%.", "The remaining notes are on the crystal's structure and ground state.", "The crystal's relaxation moved far from the starting structure.", "Learned potentials relaxed some other structures of this formula and put them higher, and DFT didn't calculate them, so one may still be lower."]}, "run_times": {"this_property": ["r²SCAN+rVV10 single point with electric field gradients (28 atoms, 100 k-points): 16 s on 16 vCPUs (AMD EPYC).", "r²SCAN+rVV10 single point (28 atoms, 100 k-points): 19 s on 16 vCPUs (AMD EPYC).", "Together these used 9.3 vCPU-minutes."]}}